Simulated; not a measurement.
{"formula": "Y2MgZrO6", "space_group": "P2_1/c", "property": "electronic permittivity and Born charges", "method": {"name": "HSE06 perturbation theory, with the ions held, on the structure from r²SCAN", "program": "dft", "known_error": "In our tests of HSE06 on 19 crystals without moments, the electronic permittivity was typically 2% from the measured one, and at worst 35% too low."}, "notes": ["The indices and the reflectance, at normal incidence, hold well below the gap and above the vibrations, and the polarisability is by Clausius and Mossotti's relation. A single permittivity is a mean over directions, and the single index and the reflectance follow from the mean electronic permittivity. The principal indices are listed lowest first, and the birefringence is their spread.", "Tensors have x along a and y in the plane of a and b, and a Born tensor is that of the atom at its site's listed position, with a row for each direction of the field. An element's sites are numbered in the structure's order.", "The structure's stability wasn't tested in HSE06.", "The remaining notes are on the crystal's structure and ground state.", "The gap in r²SCAN is typically 20 to 30% too narrow, by our tests."], "structure": {"cell": {"a": 5.408, "b": 5.687, "c": 9.517, "beta": 123.51}, "sites": [["Y", "4e", 0.2239, 0.0629, 0.7464], ["Mg", "2a", 0, 0, 0], ["Zr", "2d", 0.5, 0, 0.5], ["O", "4e", 0.1273, 0.1948, 0.4361], ["O", "4e", 0.2343, 0.6977, 0.4281], ["O", "4e", 0.3825, 0.0566, 0.252]], "relaxed_in": "r²SCAN", "starting_structure": "a guess, made by putting other elements into a known structure and scaling its cell"}, "values": {"electronic_permittivity": 3.9, "refractive_index": 1.98, "principal_refractive_indices": [1.946, 1.982, 1.998], "birefringence": 0.051, "reflectance_below_the_gap": 0.107, "electronic_polarisability_Å3_per_formula_unit": 14.3, "electronic_permittivity_tensor": [[3.97, 0, 0.06], [0, 3.93, 0], [0.06, 0, 3.81]], "born_charges_e": [{"site": "Y", "mean": 3.76, "tensor": [[3.93, 0.19, 0.18], [0.08, 3.91, -0.01], [-0.1, 0.26, 3.44]]}, {"site": "Mg", "mean": 2.28, "tensor": [[2.22, 0.13, -0.14], [-0.01, 2.34, 0.05], [0.1, 0.11, 2.27]]}, {"site": "Zr", "mean": 4.89, "tensor": [[4.98, 0.08, 0], [0.38, 4.81, -0.16], [0.44, 0.04, 4.89]]}, {"site": "O1", "mean": -2.42, "tensor": [[-2.73, 0.21, -0.21], [0.22, -2.35, 0.12], [-0.26, 0.03, -2.17]]}, {"site": "O2", "mean": -2.45, "tensor": [[-2.23, -0.23, -0.28], [-0.26, -2.99, -0.53], [-0.28, -0.48, -2.15]]}, {"site": "O3", "mean": -2.48, "tensor": [[-2.57, 0.39, 0.39], [0.41, -2.16, 0.26], [0.38, 0.24, -2.7]]}]}, "ground_state": {"method": "r²SCAN", "program": "dft", "energy_above_hull_meV_per_atom": 51, "magnetic_order": "none"}, "run_times": {"this_property": ["HSE06 single point (20 atoms, 12 k-points): 17 s on 16 vCPUs (Intel Xeon).", "HSE06 DFPT permittivity and Born charges with their ground state (20 atoms, 12 k-points, further k-points of its own for the field's response): 2.8 min on 16 vCPUs (Intel Xeon).", "Together these used 49 vCPU-minutes."]}}